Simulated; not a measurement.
{"formula": "K3Ag2Zr4F23", "space_group": "P2_1/c", "property": "magnetic ordering temperature, exchange couplings and magnons", "method": {"name": "r²SCAN fit to collinear orders' energies, with a classical Monte Carlo", "program": "The DFT code and UppASD 6.0.2", "known_error": "Our tests had too few crystals with such spins to give its error."}, "notes": ["These values belong to the calculated collinear order, which may well not be the real one, and another order would have others.", "The couplings are from the energies of collinear orders, with the relaxed crystal held. 14 runs were made, in cells of up to 128 atoms. The k-meshes have 6 to 12 points.", "The model leaves out anisotropy, which can hold a collinear order against a small gain.", "The Curie–Weiss temperature is much rougher than an ordering temperature, and can have the wrong sign where couplings compete.", "A coupling's neighbours are the number of such pairs that an atom of its first site has, on average.", "With the same couplings, quantum spins S would have mean-field and Curie–Weiss temperatures (S + 1)/S times as large as these classical ones.", "The remaining notes are on the crystal's structure and ground state.", "r²SCAN can choose the wrong magnetic order, or give one to a crystal that really has none."], "caution": "The crystal's structure or ground state is in some doubt; see the notes after the results.", "values": {"curie_temperature_K": null, "mean_field_temperature_K": null, "curie_weiss_temperature_K": 0.35, "model_keeps_the_order": false, "magnon_bandwidth_meV": null, "mean_spins_with_what_they_induce_μB": {"Ag": 1.0}, "chief_couplings": [{"pair": "Ag–Ag", "distance_Å": 5.53, "neighbours": 2, "J_meV": 0.06}, {"pair": "Ag–Ag", "distance_Å": 5.8, "neighbours": 1, "J_meV": 0.09}, {"pair": "Ag–Ag", "distance_Å": 6.46, "neighbours": 2, "J_meV": -0.05}, {"pair": "Ag–Ag", "distance_Å": 7.89, "neighbours": 2, "J_meV": -0.01}]}, "structure": {"cell": {"a": 7.891, "b": 11.073, "c": 10.257, "beta": 96.68}, "sites": [["K", "2a", 0, 0, 0], ["K", "4e", 0.2783, 0.0253, 0.3689], ["Ag", "4e", 0.1884, 0.1567, 0.6916], ["Zr", "4e", 0.1618, 0.6955, 0.1629], ["Zr", "4e", 0.4705, 0.6848, 0.4552], ["F", "2b", 0.5, 0, 0], ["F", "4e", 0.0108, 0.2158, 0.496], ["F", "4e", 0.0224, 0.1436, 0.2296], ["F", "4e", 0.023, 0.6398, 0.7098], ["F", "4e", 0.1266, 0.5214, 0.0956], ["F", "4e", 0.2609, 0.6461, 0.5611], ["F", "4e", 0.3057, 0.5823, 0.3094], ["F", "4e", 0.3157, 0.7068, 0.8145], ["F", "4e", 0.3546, 0.1386, 0.1601], ["F", "4e", 0.355, 0.1919, 0.8845], ["F", "4e", 0.3906, 0.151, 0.5826], ["F", "4e", 0.3827, 0.6585, 0.0668]], "relaxed_in": "r²SCAN", "starting_structure": "a measured one from the Crystallography Open Database"}, "ground_state": {"method": "r²SCAN", "program": "dft", "energy_above_hull_meV_per_atom": 2, "magnetic_order": "ferromagnetic", "kind_of_order_is_decided_in_this_method": false}, "notes_on_the_results": {"notes": ["They are fitted to E = −Σ J e·e over pairs of unit vectors, so a positive J favours parallel spins. There are 7 couplings, out to 8.1 Å, which take in those of longer bonds. Of the couplings, 3 are too small to tell from none, and taken as none. The fit misses the energies by 0.00 meV per spin, where those energies span 0.22 meV per spin. Divalent silver is like divalent copper, for which KCuF₃ came out over four times too warm, and it has hardly been tested here.", "All of one atom's couplings add up to: Ag +0.09 meV.", "Cooled in UppASD, the model ends in a spiral with a period of about 15 Å, 0.04 meV per spin below this order. That gain is 44.2% of the cooled state's energy. In that state the Ag–Ag pairs at 5.80 Å that are parallel in this order have a mean cosine of +0.34, and the Ag–Ag pairs at 6.46 Å that are parallel in this order have a mean cosine of −0.50.", "In a classical Monte Carlo (UppASD) the cooled state orders at 0.17 K, against 0.63 K in mean field. Since that state isn't the collinear order that was calculated, neither of its temperatures is given as a value.", "The remaining notes are on the crystal's structure and ground state.", "The magnetic order is undecided, since the lowest states are too close to rank with confidence.", "The gap depends on the order: in r²SCAN and on the same k-points, another state, with opposed spins and no net moment, has a gap that is 0.07 eV wider.", "Without a U, the gap in r²SCAN of a compound with moments on an open d shell can be several times too narrow."]}, "run_times": {"this_property": ["r²SCAN single point, 14 runs (spin-polarised): from 26 s to 70 s (both of those: 128 atoms, 6 k-points) on 16 vCPUs, summing to 11 min.", "UppASD, classical Heisenberg Monte Carlo temperature scan with the model's ground state (4 spins and 14 couplings per cell, supercells of some thousands of spins): 30 s on 16 vCPUs (Intel Xeon).", "Together these used 3.0 vCPU-hours."]}}